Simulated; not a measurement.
{"fragment": "O3", "formula": "O3", "covered_by": "(Cp)*, 3 in the cell, or 1.8 a nm²", "abbreviations": {"Cp": "cyclopentadienyl, C5H5"}, "face": "Ru(10-15)", "about": "Part of a network of reactions for the thermal atomic layer deposition of Ru on itself. The slab was cut from the crystal at rev-vdW-DF2's lattice (a = 2.711, c = 4.276 Å), and is 7.2 Å thick, with its lowest 50% of atoms held. It has narrow (0001) terraces, between steps of both close-packed sorts. In rev-vdW-DF2's tests of this slab with Cl, CO and an adatom, a finer k-mesh than the energies' moved an energy of adsorption by up to 0.01 eV (0.6%), a wider cell (where the site was the same) by 0.01 eV (0.6%), and more held layers by 0.13 eV (7.0%), where the percentages are of those energies' mean size.", "method": "Plane-wave PAW DFT in our DFT code. rev-vdW-DF2 made the structures and vibrations, from starts that learned potentials proposed, and r²SCAN+rVV10, optB88-vdW and RPBE are single points on those structures. optB88-vdW is close kin to rev-vdW-DF2, so their agreement shows little. RPBE has no dispersion, so it binds large fragments too weakly, to the slab and to each other. A star marks what is adsorbed. Energies are electronic, with no zero-point energy unless they say so. PET-MAD ran with D3 dispersion. The slab is Ru100, with its lowest 50 atoms held, in a cell of 1.69 nm² by 25 Å, with a dipole correction. Its k-mesh is 2×2 shifted for structures and 2×2 shifted for energies, which are extrapolated from a Gaussian smearing of 0.2 eV. Each energy had a search for lower electronic states. rev-vdW-DF2's also tested for a magnet, and the other methods have spin only where it found one. In a bond or a structure the slab's atoms are marked (s) and the layer's (l), and z is from the slab's highest atom under the layer alone. Atoms count as bonded within 1.22 times the sum of their covalent radii plus 0.1 Å, and hollows of different stacking aren't told apart. The layer's copies are spectators, and whatever the equation names is added to them. Every structure has that same count, which stay whole on the slab but are arranged anew, and its energy is taken against the layer alone, as its own search arranged it, which needn't be the lowest way. What is added can squeeze the spectators into the rest of a small cell, which can cost more than on a wide face at this coverage. Only a metal atom that is added, bare or in a complex, may bond to spectators, and not if one of its ligands is their like. Any other bond to one counts as another species, and so as another step. Whether such a layer would form, or last at a process's temperature, isn't tested here.", "the_layer_alone_in_rev-vdW-DF2": {"copies_by_their_bonds": {"C to 1 Ru (×4); C to 2 Ru": 2, "C to 1 Ru (×5)": 1}}, "known_errors": ["Against 9 binding energies of H, O and small molecules on Ru, Rh and Ir, derived from measurements, the mean absolute error was 0.33 eV (29% of the mean size) in rev-vdW-DF2, 0.49 (43%) in r²SCAN+rVV10, 0.33 (29%) in optB88-vdW and 0.29 (25%) in RPBE. In rev-vdW-DF2, all of them were too strong. RPBE's error is mostly that of NH₃ and two alkanes, which it binds too weakly or not at all. In rev-vdW-DF2, 7 differences between them of over 0.2 eV (0.61 on average) were 25% off, and 100% had the right sign. So rev-vdW-DF2 missed our pass mark (0.2 eV and 25%, with differences under 50% off and 85% right in sign). Trends between faces are barely tested. No measured case had a halogen, a precursor or a large ligand, or was on Mo or a compound.", "That check is of clean faces. Among spectators only two values were checked, water's binding among O on Ru and CO's barrier to burning among O on Rh (with 0.44 of a layer, against the measured 0.5), and the mean absolute error was 0.18 eV (20% of the mean size) in rev-vdW-DF2, 0.33 (37%) in r²SCAN+rVV10, 0.18 (21%) in optB88-vdW and 0.27 (30%) in RPBE. These are too few for a pass.", "A lower arrangement may exist. A fragment that is no step's reactant has seldom had such a start.", "Of 161 random states and tops on covered faces, a search twice as long from another seed found one lower by over 0.1 eV for 29 (18%), by 1.12 eV at most, and only a higher one for 25. It found one for 1 of the 2 that had none.", "In 14 random cases with no spin in the narrower cells, VASP's r²SCAN+rVV10 gave the saddles' heights over their two ends within 0.008 eV of this program's on average (1.0% of their mean size), and 0.04 eV at worst."], "search": "The learned potential PET-MAD relaxed 56 starts, and then 32 changes to the lowest. The starts brought the free molecule down onto the layer or into a hole in it, or took its poses from the clean face, so a lower form may lie behind a barrier. Some were set aside, as it broke up (40 starts). Another learned potential relaxed the lowest again. DFT relaxed 5 of the proposed structures.", "outcome": "No minimum was found in which it and the layer both stay whole, with no bond between them that would count as another species. In rev-vdW-DF2 the lowest of the starts that broke gave 3 O*.", "run_times": ["a search for a fragment's layers with the learned potential PET-MAD (200 atoms): 5,025 s on 16 vCPUs (AMD EPYC).", "anneals by molecular dynamics, and relaxations with a learned potential, and not DFT (130 atoms): 131 s on one shared H100.", "relaxations with a learned potential, and not DFT, 2 runs (130 to 133 atoms): 1 to 4 s each on one shared H100.", "rev-vdW-DF2 relaxation of a slab in our DFT code, 13 runs (130 to 133 atoms): 871 to 7,557 s each on 16 vCPUs (AMD EPYC, Intel Xeon).", "rev-vdW-DF2 single point on a slab in our DFT code, with a search for lower electronic states, 5 runs (130 to 133 atoms): 76 to 1,142 s each on 16 vCPUs (AMD EPYC, Intel Xeon).", "a search for a fragment's poses with the learned potential PET-MAD (103 atoms): 1,063 s on 16 vCPUs (AMD EPYC).", "a search for a fragment's poses among spectators with the learned potential PET-MAD (133 atoms): 1,361 s on 16 vCPUs (AMD EPYC).", "r²SCAN+rVV10 single point on a slab in our DFT code, with a search for lower electronic states, 3 runs (130 to 133 atoms): 363 to 3,638 s each on 16 vCPUs (AMD EPYC, Intel Xeon).", "optB88-vdW single point on a slab in our DFT code, with a search for lower electronic states, 3 runs (130 to 133 atoms): 98 to 870 s each on 16 vCPUs (AMD EPYC, Intel Xeon).", "RPBE single point on a slab in our DFT code, with a search for lower electronic states, 3 runs (130 to 133 atoms): 96 to 997 s each on 16 vCPUs (AMD EPYC, Intel Xeon).", "rev-vdW-DF2 relaxation with a molecule's height held in our DFT code, with the learned potential PET-MAD choosing the steps, 2 runs (133 atoms): 287 to 574 s each on 16 vCPUs (AMD EPYC, Intel Xeon)."]}